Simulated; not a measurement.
{"material": "amorphous SiO₂/largely crystalline HfO₂ with an oxide layer of 75% Tb and 25% Mg", "family": "dipole layers between amorphous silica and largely crystalline hafnia", "design": {"dopant": "Tb", "codopant": "Mg", "share": 25}, "added_cations_1e14_per_cm2": {"Mg": 1.81, "Tb": 5.44}, "method": "Learned potentials made this structure. NEP89 quenched the two films, and PET-MAD relaxed them, and then, with every mass set to 25 u, melted the middle of the stack at 5000 K, held it at 3200 K for 4.5 ps, cooled it to 1400 K in 9 ps and then to 100 K, and relaxed it. r²SCAN in our DFT code at 500 eV (PAW, Γ point, dipole correction) then relaxed it for up to 12 steps, towards 0.12 eV/Å. Atoms tagged 0 stayed where the potentials put them, and those tagged 2 moved as one body. The undoped stacks' and crystalline oxides' values were calculated beforehand in our DFT code, with the same PAW files. A threshold shift is the vacuum step of a blank, which is the same stack with a layer of HfO₂, less this stack's. The learned potential is poor for open 4f shells, so it melted Y in place of Tb, and only the DFT relaxation tells the two apart. There Tb is trivalent, with its 4f electrons held in the core, so their levels are left out of the gap.", "check_against_measurements": "This method missed its check: for six elements, differences between mean shifts were 0.32 V off, where 0.25 was allowed and predicting no change gives 0.44. That supports a large change's direction, and not its size. The other quantities are unchecked. No measured shift was compared for Tb.", "limits": "There is no silicon channel, gate metal or fixed charge, and the layer was put at the interface by hand. The potentials have no explicit long-range electrostatics. PET-MAD's energies favour large dipoles more than r²SCAN's do, so it probably exaggerates differences between layers. The slab's free faces can set its gap. The melt's height is fixed by an assumed volume for each oxide, which the added thickness mostly repeats.", "note": "This is one small glass. Its step scatters from glass to glass by 0.6 to 1.2 V, depending on the layer, so only the mean of many is a prediction. A state's shares are as our DFT code divides it among the atoms, and another division would give other shares.", "caution": "Some of these results are doubtful; see the notes after them.", "zero_of_the_shifts": "The blank only adds HfO₂ to HfO₂, which should shift nothing, yet its vacuum step lies 0.26 ± 0.05 V from that of the stack with no layer, for an unknown cause. So the zero of these shifts is unsure by about that much, and those from the blank were mostly more negative than the measured ones.", "threshold_shift_of_all_cells_V": {"mean": -0.389, "standard_error": 0.071, "cells": 128, "mean_from_the_stack_with_no_layer": -0.124}, "r2SCAN": {"vacuum_step_hafnia_less_silica_eV": -2.341, "slab_gap_eV": 3.452, "highest_filled_state_shares": {"O": 0.94, "Si": 0.03, "Hf": 0.02, "Tb": 0.01, "Mg": 0.0}, "lowest_empty_state_shares": {"O": 0.4, "Si": 0.0, "Hf": 0.6, "Tb": 0.0, "Mg": 0.0}, "threshold_shift_V": 0.446, "largest_force_left_eV_per_angstrom": 0.099, "dopants": {"Mg": {"effective_coordination_number": 4.79, "oxygen_bond_angstrom": 2.07, "share_of_its_oxygens_on_Si": 0.5, "share_of_its_oxygens_on_Hf": 0.75}, "Tb": {"effective_coordination_number": 4.92, "oxygen_bond_angstrom": 2.262, "share_of_its_oxygens_on_Si": 0.64, "share_of_its_oxygens_on_Hf": 0.54}}, "Si_O_Si_bridges": 38, "oxygens_on_one_Si": 20, "O_O_bonds": 0}, "structure_from_the_learned_potentials": {"cell_angstrom": [10.5, 10.5, 29.0], "elements": "O O O O Si Si O Si Si Si Si O O Si O O O O Si O O O Si O O O Si Si O Si Si Si Si O O O O Si O O O Si O Si O O O O Si O O O O O O Si Si O Si O O O O O Si O O O O Si O O Hf O O O O O O O O O O O O O O Hf O Hf O Hf O O Hf O O O O O Hf Hf O Hf O O O O O Hf O Hf Hf Hf O Hf O Hf O Hf O O O O O O Hf Hf Hf O Hf O O O Hf Hf Hf O O O O Hf Hf O O O Tb O O Tb O O O Tb Tb Mg Tb O Mg O O Tb O", "tags": "1110011010111111010010010010010001010111011110111000001101001110101001011121111211222112221122121211212122222221122212121212111222121121211211121111111111111111111", "positions_angstrom": [[1.629, 4.291, 11.197], [10.216, 3.012, 15.782], [3.143, 5.587, 13.049], [1.158, 9.436, 7.265], [10.282, 9.322, 8.072], [7.427, 4.699, 11.493], [4.958, 0.917, 12.437], [3.871, 9.848, 6.58], [0.872, 7.506, 11.595], [7.702, 5.45, 6.531], [3.816, 0.214, 9.515], [4.026, 6.919, 10.56], [0.875, 6.604, 10.275], [10.078, 8.436, 16.243], [4.524, 9.517, 10.463], [3.455, 2.953, 12.447], [6.388, 6.367, 6.332], [2.868, 0.89, 10.647], [8.786, 3.986, 8.924], [4.925, 8.612, 6.41], [10.297, 4.425, 9.255], [4.45, 1.598, 8.901], [5.206, 7.167, 7.093], [9.752, 0.385, 11.857], [5.641, 7.363, 8.658], [8.546, 9.056, 5.492], [3.806, 8.302, 11.341], [4.771, 2.083, 7.388], [7.656, 3.997, 5.797], [1.15, 5.043, 9.869], [1.164, 9.407, 5.654], [3.706, 4.853, 7.988], [9.131, 0.048, 5.895], [4.849, 4.874, 9.127], [3.899, 6.18, 7.052], [7.955, 3.716, 10.271], [9.299, 10.493, 7.524], [10.304, 3.564, 14.252], [7.598, 0.732, 13.434], [6.469, 5.899, 10.86], [9.624, 7.906, 7.611], [9.347, 9.613, 10.954], [7.997, 7.74, 18.307], [9.199, 1.035, 13.246], [5.975, 9.535, 16.735], [0.422, 7.996, 5.246], [2.377, 0.64, 13.179], [4.495, 8.341, 12.799], [5.322, 6.259, 9.831], [3.931, 3.467, 7.156], [6.352, 2.299, 7.256], [4.395, 0.877, 6.345], [0.125, 0.099, 5.188], [2.744, 9.601, 5.395], [10.042, 0.493, 14.521], [3.392, 1.33, 12.168], [9.46, 7.758, 5.975], [7.78, 9.489, 10.787], [7.792, 2.586, 6.602], [8.871, 6.288, 5.755], [9.502, 2.63, 13.185], [9.92, 8.273, 11.779], [8.69, 5.629, 11.95], [8.246, 1.367, 5.612], [4.517, 10.266, 16.343], [8.867, 2.793, 7.813], [1.324, 3.784, 13.77], [2.251, 5.004, 8.687], [7.91, 5.144, 8.137], [2.433, 4.228, 12.634], [3.472, 9.816, 8.167], [10.347, 9.527, 9.658], [9.215, 6.745, 13.423], [7.554, 7.939, 13.69], [1.467, 9.508, 23.809], [6.174, 1.085, 18.735], [3.088, 5.97, 20.119], [7.583, 2.518, 16.237], [4.963, 3.906, 15.146], [6.709, 6.01, 23.812], [5.689, 9.27, 19.582], [0.827, 0.371, 17.251], [1.781, 7.758, 21.992], [9.525, 9.513, 23.76], [9.521, 6.017, 23.767], [8.433, 9.564, 20.103], [0.43, 9.59, 19.772], [5.562, 0.76, 23.381], [4.312, 4.267, 21.799], [8.154, 6.013, 22.29], [2.922, 7.862, 18.273], [7.027, 5.908, 18.583], [4.312, 0.76, 21.794], [7.037, 4.262, 21.996], [4.757, 5.128, 16.507], [7.036, 0.761, 21.996], [3.366, 4.484, 17.917], [4.268, 6.02, 23.757], [8.425, 6.038, 20.187], [3.663, 2.447, 20.069], [5.566, 4.262, 23.384], [4.471, 0.592, 19.681], [7.036, 7.762, 21.999], [4.304, 4.362, 19.695], [1.785, 0.76, 21.992], [9.564, 0.762, 21.806], [9.523, 2.511, 23.761], [6.71, 9.512, 23.812], [1.782, 4.264, 21.987], [2.9, 9.509, 22.276], [4.268, 9.513, 23.749], [9.926, 0.904, 19.752], [1.858, 9.558, 18.329], [0.319, 0.76, 23.387], [9.563, 4.264, 21.807], [5.561, 7.761, 23.385], [0.435, 2.601, 19.59], [0.32, 4.26, 23.388], [9.413, 4.94, 14.399], [0.317, 7.759, 23.39], [8.683, 0.923, 18.165], [1.466, 6.006, 23.81], [8.795, 9.453, 16.53], [1.466, 2.514, 23.803], [3.101, 9.612, 20.136], [5.894, 4.045, 18.368], [7.352, 2.601, 18.149], [2.902, 6.011, 22.279], [8.152, 9.512, 22.288], [4.269, 2.512, 23.748], [9.813, 4.235, 19.763], [6.71, 2.511, 23.808], [8.584, 4.364, 18.128], [3.427, 9.287, 15.634], [8.154, 2.511, 22.287], [9.648, 7.753, 19.612], [2.901, 2.513, 22.274], [8.372, 2.569, 20.144], [5.675, 5.96, 20.109], [9.564, 7.758, 21.806], [6.924, 5.664, 16.399], [4.457, 7.625, 19.6], [7.296, 9.792, 18.367], [4.311, 7.76, 21.796], [0.299, 5.959, 19.358], [0.862, 8.688, 15.292], [6.376, 9.659, 12.389], [0.274, 8.031, 17.731], [6.746, 3.866, 12.649], [2.778, 7.398, 14.177], [5.368, 6.914, 17.857], [3.694, 0.135, 17.817], [4.728, 1.065, 15.477], [7.17, 7.81, 15.799], [5.906, 2.376, 13.98], [8.48, 4.342, 16.032], [1.698, 0.274, 15.08], [9.308, 7.137, 15.625], [9.479, 1.165, 16.287], [3.18, 6.233, 15.94], [0.776, 6.81, 13.069], [1.905, 6.101, 17.8], [2.192, 8.459, 11.618]]}, "structure_after_r2SCAN": {"cell_angstrom": [10.5, 10.5, 29.0], "elements": "O O O O Si Si O Si Si Si Si O O Si O O O O Si O O O Si O O O Si Si O Si Si Si Si O O O O Si O O O Si O Si O O O O Si O O O O O O Si Si O Si O O O O O Si O O O O Si O O Hf O O O O O O O O O O O O O O Hf O Hf O Hf O O Hf O O O O O Hf Hf O Hf O O O O O Hf O Hf Hf Hf O Hf O Hf O Hf O O O O O O Hf Hf Hf O Hf O O O Hf Hf Hf O O O O Hf Hf O O O Tb O O Tb O O O Tb Tb Mg Tb O Mg O O Tb O", "tags": "1110011010111111010010010010010001010111011110111000001101001110101001011121111211222112221122121211212122222221122212121212111222121121211211121111111111111111111", "positions_angstrom": [[1.636, 4.279, 11.194], [10.216, 3.015, 15.717], [3.174, 5.621, 12.976], [1.158, 9.436, 7.265], [10.282, 9.322, 8.072], [7.459, 4.721, 11.476], [4.956, 0.91, 12.437], [3.871, 9.848, 6.58], [0.913, 7.55, 11.574], [7.702, 5.45, 6.531], [3.83, 0.212, 9.496], [4.037, 6.913, 10.531], [0.886, 6.605, 10.293], [10.06, 8.59, 16.183], [4.582, 9.53, 10.428], [3.476, 2.948, 12.423], [6.388, 6.367, 6.332], [2.881, 0.861, 10.644], [8.786, 3.986, 8.924], [4.925, 8.612, 6.41], [10.293, 4.432, 9.27], [4.45, 1.598, 8.901], [5.206, 7.167, 7.093], [9.807, 0.455, 11.79], [5.641, 7.363, 8.658], [8.546, 9.056, 5.492], [3.863, 8.308, 11.286], [4.771, 2.083, 7.388], [7.656, 3.997, 5.797], [1.153, 5.044, 9.869], [1.164, 9.407, 5.654], [3.706, 4.853, 7.988], [9.131, 0.048, 5.895], [4.857, 4.864, 9.122], [3.899, 6.18, 7.052], [7.96, 3.708, 10.277], [9.299, 10.493, 7.524], [10.357, 3.62, 14.212], [7.669, 0.79, 13.384], [6.48, 5.896, 10.85], [9.624, 7.906, 7.611], [9.405, 9.662, 10.914], [7.93, 7.812, 18.145], [9.264, 1.112, 13.172], [5.963, 9.686, 16.586], [0.422, 7.996, 5.246], [2.357, 0.647, 13.156], [4.567, 8.342, 12.733], [5.335, 6.247, 9.813], [3.931, 3.467, 7.156], [6.352, 2.299, 7.256], [4.395, 0.877, 6.345], [0.125, 0.099, 5.188], [2.744, 9.601, 5.395], [10.113, 0.586, 14.457], [3.396, 1.325, 12.15], [9.46, 7.758, 5.975], [7.846, 9.532, 10.719], [7.792, 2.586, 6.602], [8.871, 6.288, 5.755], [9.559, 2.714, 13.114], [9.964, 8.333, 11.769], [8.724, 5.656, 11.913], [8.246, 1.367, 5.612], [4.476, 10.325, 16.208], [8.867, 2.793, 7.813], [1.402, 3.794, 13.787], [2.251, 5.004, 8.687], [7.91, 5.144, 8.137], [2.478, 4.248, 12.606], [3.472, 9.816, 8.167], [10.421, 9.538, 9.649], [9.233, 6.818, 13.35], [7.563, 8.003, 13.593], [1.432, 9.557, 23.644], [6.057, 1.184, 18.607], [3.034, 6.005, 19.953], [7.515, 2.559, 16.087], [4.862, 3.951, 15.009], [6.674, 6.058, 23.647], [5.602, 9.352, 19.446], [0.65, 0.548, 17.647], [1.746, 7.806, 21.828], [9.49, 9.561, 23.595], [9.486, 6.066, 23.602], [8.4, 9.625, 19.936], [0.407, 9.51, 19.786], [5.527, 0.809, 23.216], [4.277, 4.316, 21.634], [8.119, 6.062, 22.125], [2.86, 7.85, 18.12], [6.98, 5.974, 18.424], [4.277, 0.809, 21.63], [7.002, 4.311, 21.832], [4.72, 5.176, 16.357], [7.001, 0.81, 21.831], [3.319, 4.513, 17.755], [4.233, 6.069, 23.593], [8.344, 6.08, 20.031], [3.569, 2.499, 19.917], [5.531, 4.31, 23.219], [4.366, 0.654, 19.506], [7.001, 7.81, 21.834], [4.241, 4.403, 19.53], [1.75, 0.809, 21.827], [9.529, 0.81, 21.641], [9.488, 2.56, 23.596], [6.676, 9.56, 23.647], [1.747, 4.312, 21.822], [2.865, 9.558, 22.111], [4.234, 9.561, 23.584], [9.994, 0.896, 19.458], [1.763, 9.512, 18.292], [0.284, 0.808, 23.222], [9.528, 4.312, 21.642], [5.526, 7.81, 23.22], [0.372, 2.683, 19.502], [0.285, 4.309, 23.223], [9.51, 5.022, 14.374], [0.282, 7.807, 23.226], [8.556, 1.006, 18.033], [1.431, 6.055, 23.646], [8.763, 9.582, 16.419], [1.431, 2.562, 23.639], [3.041, 9.634, 19.982], [5.828, 4.12, 18.206], [7.28, 2.674, 18.036], [2.867, 6.06, 22.114], [8.117, 9.56, 22.124], [4.234, 2.561, 23.584], [9.733, 4.273, 19.607], [6.675, 2.56, 23.643], [8.515, 4.433, 17.944], [3.526, 9.317, 15.395], [8.119, 2.56, 22.122], [9.584, 7.782, 19.488], [2.866, 2.562, 22.109], [8.265, 2.697, 19.968], [5.611, 6.019, 19.932], [9.529, 7.807, 21.641], [6.894, 5.731, 16.226], [4.407, 7.668, 19.425], [7.219, 9.877, 18.281], [4.276, 7.808, 21.632], [0.228, 6.002, 19.226], [0.96, 8.987, 15.49], [6.436, 9.686, 12.315], [0.164, 8.096, 17.673], [6.806, 3.914, 12.67], [2.827, 7.514, 14.077], [5.353, 7.029, 17.685], [3.571, 0.118, 17.649], [4.521, 1.206, 15.44], [7.15, 7.905, 15.711], [5.892, 2.406, 13.932], [8.406, 4.377, 15.876], [1.794, 0.561, 15.111], [9.361, 7.309, 15.477], [9.245, 1.237, 16.108], [3.157, 6.291, 15.817], [0.806, 6.903, 13.075], [1.832, 6.081, 17.635], [2.249, 8.477, 11.583]]}, "notes_on_the_results": {"known_limit": "Where our DFT code holds a lanthanide's 4f shell in the core, it uses pslibrary's PAW files with an added f projector. That projector was set by agreement with VASP, so a repeat in VASP isn't wholly independent. "}, "run_times": ["melt and quench of 2 cells with the learned potential PET-MAD, 64 runs (163 atoms): 2,876 to 5,284 s each on 4 vCPUs (AMD EPYC, Intel Xeon).", "r²SCAN relaxation in our DFT code, 128 runs (163 atoms): 132 to 1,214 s each on 16 vCPUs (AMD EPYC, Intel Xeon).", "HSE06 single point in our DFT code, 4 runs (163 atoms): 536 to 1,090 s each on 16 vCPUs (AMD EPYC, Intel Xeon)."]}